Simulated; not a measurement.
{"material": "amorphous Ge₀.₇Si₀.₃O₂ on monolayer WSe₂", "family": "amorphous insulators on monolayer channels", "design": {"channel": "WSe2", "host": "Ge", "guest": "Si", "share": 0.3, "nitrogen": 0}, "what": "one cell of amorphous Ge₀.₇Si₀.₃O₂", "formula": "Ge26O74Si11", "method": "Quenched from the melt with the learned potential PET-MAD, which also gave the vibrations, and relaxed with its cell in r²SCAN (our DFT code). The gap with vibrations is from one snapshot, so its difference from the gap at rest is noisy. A gap is at Γ. It passes over one filled level for every 20 anions, and up to as many empty ones that are spread over fewer than ten atoms. The optical permittivity is from r²SCAN in VASP.", "check_against_measurements": {"summary": "This method failed its check, against 20 barriers for holes by photoemission on MoS₂ and WS₂ of one or more layers. A change of insulator was 1.31 eV off (root mean square), where 0.5 was allowed and predicting no change gives 1.28. The values were 1.0 eV off, and the worst, one each of TiO₂ and ZnO, 2.5 eV. Three changes of channel on silica were 0.95 eV off, against 0.57. Six conduction edges by internal photoemission were from 0.4 eV too low to 1.4 eV too high. These figures are from before hydrogen was tethered to the anions in the melt. The channel's gap, which the barrier for electrons subtracts, is unchecked, as are the density, the permittivity and the bonds.", "properties": {}}, "caveats": ["By our own rule, a cell is partly crystallised if its cations' strongest Bragg peak is over half a perfect crystal's. Glassy ones have 0.15 to 0.4 of it, and some lie between.", "The hybrid's gaps of these glasses can miss those of real films by about 2 eV either way. Silica's is 9.9 eV against a measured 8.9 (Afanas'ev and Stesmans, 2000)."], "quench_ps": 14.4, "partly_crystallised": false, "density_g_cm3": 3.0, "optical_permittivity_zz": 2.335, "gap_ev": {"r2scan": 3.694, "hse06": 4.901, "dielectric_dependent_pbe0": 7.605, "dielectric_dependent_pbe0_with_vibrations": 7.521}, "cations": {"Ge": {"anions_around": 4.077, "median_bond_angstrom": 1.748}, "Si": {"anions_around": 4.091, "median_bond_angstrom": 1.622}}, "largest_force_left_ev_angstrom": 0.054, "structure_from_learned_potential": {"lattice_angstrom": [[12.304, 0.0, 0.0], [0.0, 12.304, 0.0], [0.0, 0.0, 12.304]], "sites_fractional": [["Ge", 0.3872, 0.1847, 0.7479], ["O", 0.0909, 0.2391, 0.9785], ["Si", 0.1184, 0.1633, 0.0839], ["O", 0.6266, 0.3112, 0.6055], ["O", 0.7894, 0.4296, 0.716], ["Ge", 0.1547, 0.8638, 0.8829], ["Ge", 0.2846, 0.2917, 0.1924], ["O", 0.976, 0.3579, 0.6149], ["O", 0.6879, 0.0144, 0.0638], ["O", 0.9753, 0.1101, 0.8626], ["O", 0.5087, 0.9525, 0.617], ["Ge", 0.3221, 0.4195, 0.6284], ["Si", 0.3894, 0.9982, 0.5797], ["O", 0.6299, 0.3242, 0.8381], ["O", 0.1845, 0.4131, 0.6544], ["O", 0.1355, 0.2254, 0.5182], ["O", 0.8987, 0.9356, 0.9704], ["O", 0.1493, 0.2468, 0.1806], ["O", 0.0305, 0.0175, 0.5505], ["Ge", 0.5517, 0.6018, 0.4484], ["O", 0.7513, 0.0745, 0.3483], ["O", 0.5189, 0.1494, 0.7854], ["Ge", 0.9898, 0.9488, 0.0854], ["Ge", 0.0465, 0.7021, 0.0488], ["O", 0.9478, 0.3219, 0.8442], ["O", 0.1334, 0.7336, 0.9365], ["O", 0.5691, 0.1181, 0.2327], ["O", 0.3759, 0.2486, 0.0904], ["O", 0.9795, 0.1281, 0.3562], ["O", 0.1932, 0.0558, 0.3852], ["Ge", 0.7413, 0.9139, 0.1446], ["Si", 0.6096, 0.1976, 0.867], ["O", 0.0353, 0.8204, 0.131], ["O", 0.7301, 0.2302, 0.1746], ["O", 0.8602, 0.9831, 0.7675], ["Ge", 0.8289, 0.8466, 0.7135], ["Ge", 0.5496, 0.7265, 0.9028], ["O", 0.2869, 0.9005, 0.8475], ["Si", 0.9897, 0.896, 0.5137], ["O", 0.846, 0.1936, 0.685], ["O", 0.225, 0.0926, 0.0542], ["O", 0.7553, 0.797, 0.068], ["Si", 0.6378, 0.9375, 0.6074], ["Ge", 0.6414, 0.3412, 0.4654], ["O", 0.4807, 0.6844, 0.7877], ["O", 0.5601, 0.2535, 0.3887], ["Ge", 0.3084, 0.5761, 0.4269], ["Ge", 0.6767, 0.1988, 0.3109], ["Ge", 0.8081, 0.7379, 0.95], ["Si", 0.3891, 0.9078, 0.9359], ["O", 0.4344, 0.6049, 0.3659], ["Ge", 0.8808, 0.0287, 0.3306], ["O", 0.328, 0.2385, 0.3172], ["O", 0.6227, 0.482, 0.4576], ["Si", 0.4872, 0.5923, 0.6958], ["Ge", 0.6368, 0.141, 0.1113], ["Ge", 0.6523, 0.3933, 0.7171], ["O", 0.6751, 0.8728, 0.2592], ["Ge", 0.3265, 0.1024, 0.3565], ["O", 0.2669, 0.674, 0.522], ["O", 0.0894, 0.9638, 0.9655], ["O", 0.4552, 0.7944, 0.1998], ["O", 0.7026, 0.0476, 0.6408], ["O", 0.0972, 0.5901, 0.1215], ["O", 0.2801, 0.4315, 0.1743], ["O", 0.92, 0.9115, 0.4019], ["O", 0.5754, 0.1918, 0.9932], ["O", 0.0938, 0.8183, 0.4955], ["O", 0.3405, 0.8299, 0.0308], ["O", 0.3032, 0.8996, 0.5634], ["O", 0.4164, 0.0301, 0.9742], ["O", 0.3876, 0.2984, 0.6627], ["O", 0.3647, 0.0083, 0.2552], ["Si", 0.0366, 0.2257, 0.8608], ["O", 0.6887, 0.8455, 0.6924], ["O", 0.9171, 0.661, 0.0028], ["Si", 0.9737, 0.9801, 0.8659], ["O", 0.7186, 0.1257, 0.8445], ["O", 0.4856, 0.868, 0.4016], ["O", 0.5072, 0.6457, 0.5769], ["O", 0.3119, 0.6468, 0.1338], ["O", 0.508, 0.8636, 0.8984], ["O", 0.3179, 0.2097, 0.8696], ["O", 0.6816, 0.9023, 0.4894], ["O", 0.644, 0.6944, 0.3942], ["O", 0.5877, 0.5153, 0.7259], ["O", 0.7576, 0.2946, 0.3972], ["O", 0.3734, 0.5266, 0.7035], ["O", 0.8743, 0.9613, 0.1927], ["Ge", 0.3912, 0.8753, 0.2962], ["Ge", 0.6219, 0.8336, 0.3817], ["O", 0.0242, 0.0815, 0.1258], ["O", 0.2699, 0.8178, 0.3444], ["O", 0.3393, 0.0724, 0.6775], ["O", 0.9093, 0.8356, 0.6], ["Ge", 0.8842, 0.3278, 0.717], ["O", 0.8688, 0.7674, 0.8217], ["Ge", 0.2194, 0.5582, 0.1896], ["Ge", 0.3415, 0.148, 0.9962], ["Si", 0.4008, 0.7326, 0.0972], ["Ge", 0.0826, 0.1105, 0.4539], ["O", 0.0517, 0.9023, 0.7865], ["O", 0.3352, 0.4506, 0.49], ["O", 0.4018, 0.076, 0.4737], ["O", 0.685, 0.6856, 0.8975], ["Ge", 0.1033, 0.3004, 0.6335], ["O", 0.4935, 0.6751, 0.0233], ["O", 0.1149, 0.2235, 0.7538], ["Si", 0.7809, 0.0929, 0.7348], ["Ge", 0.2339, 0.8068, 0.4821], ["O", 0.2039, 0.574, 0.33]]}, "structure_after_r2scan": {"lattice_angstrom": [[12.408, 0.242, -0.05], [0.242, 12.372, 0.17], [-0.05, 0.17, 12.196]], "sites_fractional": [["Ge", 0.3862, 0.1807, 0.7478], ["O", 0.0824, 0.2381, 0.9752], ["Si", 0.1173, 0.1618, 0.0816], ["O", 0.601, 0.3203, 0.6045], ["O", 0.7835, 0.4246, 0.69], ["Ge", 0.1544, 0.861, 0.8823], ["Ge", 0.2813, 0.2872, 0.192], ["O", 0.9754, 0.3532, 0.601], ["O", 0.6828, 0.0174, 0.0692], ["O", 0.9877, 0.1124, 0.8408], ["O", 0.5107, 0.9473, 0.6215], ["Ge", 0.3236, 0.4175, 0.623], ["Si", 0.3895, 0.9929, 0.5875], ["O", 0.638, 0.3211, 0.8366], ["O", 0.1831, 0.4213, 0.6263], ["O", 0.1365, 0.2208, 0.5155], ["O", 0.8994, 0.9548, 0.9677], ["O", 0.1492, 0.2436, 0.1766], ["O", 0.0287, 0.0198, 0.5537], ["Ge", 0.5543, 0.6071, 0.4557], ["O", 0.7498, 0.074, 0.3436], ["O", 0.5215, 0.1561, 0.7803], ["Ge", 0.9897, 0.9526, 0.0835], ["Ge", 0.0455, 0.7026, 0.0502], ["O", 0.9425, 0.3207, 0.8309], ["O", 0.1327, 0.7324, 0.9389], ["O", 0.5645, 0.119, 0.238], ["O", 0.3735, 0.238, 0.0939], ["O", 0.975, 0.1319, 0.3554], ["O", 0.1889, 0.0516, 0.3871], ["Ge", 0.7449, 0.9161, 0.148], ["Si", 0.6102, 0.1971, 0.8655], ["O", 0.0309, 0.8205, 0.1292], ["O", 0.7173, 0.2342, 0.1752], ["O", 0.8623, 0.9871, 0.7628], ["Ge", 0.8344, 0.8505, 0.7164], ["Ge", 0.5492, 0.7209, 0.9047], ["O", 0.2836, 0.8973, 0.8445], ["Si", 0.9935, 0.8991, 0.518], ["O", 0.8354, 0.1949, 0.6761], ["O", 0.2233, 0.0906, 0.048], ["O", 0.7609, 0.8062, 0.0646], ["Si", 0.6392, 0.9404, 0.6098], ["Ge", 0.6307, 0.3451, 0.464], ["O", 0.4714, 0.6727, 0.7986], ["O", 0.5509, 0.2699, 0.3781], ["Ge", 0.3183, 0.5826, 0.4277], ["Ge", 0.6687, 0.2008, 0.3132], ["Ge", 0.8074, 0.7346, 0.9532], ["Si", 0.3862, 0.9032, 0.9318], ["O", 0.4407, 0.6186, 0.3677], ["Ge", 0.8813, 0.0325, 0.3297], ["O", 0.3203, 0.2349, 0.3216], ["O", 0.6287, 0.4868, 0.4537], ["Si", 0.4838, 0.5845, 0.7045], ["Ge", 0.6295, 0.1431, 0.1147], ["Ge", 0.6501, 0.3925, 0.7132], ["O", 0.6855, 0.8613, 0.2619], ["Ge", 0.3194, 0.0986, 0.3608], ["O", 0.2702, 0.6727, 0.5265], ["O", 0.0899, 0.9618, 0.9636], ["O", 0.4537, 0.7936, 0.2025], ["O", 0.696, 0.0514, 0.6413], ["O", 0.1029, 0.5929, 0.1263], ["O", 0.2778, 0.4263, 0.1714], ["O", 0.9256, 0.9154, 0.4032], ["O", 0.5693, 0.1903, 0.9906], ["O", 0.1, 0.8224, 0.5032], ["O", 0.3412, 0.8252, 0.029], ["O", 0.308, 0.8948, 0.5719], ["O", 0.4134, 0.0237, 0.969], ["O", 0.367, 0.2844, 0.6499], ["O", 0.361, 0.0093, 0.2575], ["Si", 0.0383, 0.2292, 0.8522], ["O", 0.6956, 0.8484, 0.6952], ["O", 0.9185, 0.6577, 0.0088], ["Si", 0.9775, 0.9851, 0.8615], ["O", 0.7191, 0.1225, 0.8454], ["O", 0.4898, 0.8715, 0.4018], ["O", 0.4994, 0.6396, 0.5839], ["O", 0.3214, 0.6403, 0.1359], ["O", 0.5041, 0.8575, 0.8923], ["O", 0.3221, 0.2129, 0.8703], ["O", 0.6827, 0.911, 0.4899], ["O", 0.6486, 0.7001, 0.4161], ["O", 0.5929, 0.517, 0.7368], ["O", 0.7477, 0.2835, 0.4088], ["O", 0.3796, 0.5084, 0.7113], ["O", 0.8754, 0.9658, 0.192], ["Ge", 0.3923, 0.8753, 0.2986], ["Ge", 0.6266, 0.8375, 0.3867], ["O", 0.0285, 0.0797, 0.1276], ["O", 0.2749, 0.8192, 0.3505], ["O", 0.3431, 0.0637, 0.6887], ["O", 0.9144, 0.8373, 0.6032], ["Ge", 0.8821, 0.3242, 0.7009], ["O", 0.8717, 0.7724, 0.8298], ["Ge", 0.2264, 0.557, 0.1905], ["Ge", 0.3408, 0.1433, 0.9964], ["Si", 0.4044, 0.7294, 0.101], ["Ge", 0.0791, 0.1108, 0.454], ["O", 0.0511, 0.9008, 0.7847], ["O", 0.3567, 0.4568, 0.4894], ["O", 0.3953, 0.0727, 0.4799], ["O", 0.6868, 0.6845, 0.9004], ["Ge", 0.1076, 0.3063, 0.6237], ["O", 0.5018, 0.6745, 0.0315], ["O", 0.125, 0.2407, 0.7529], ["Si", 0.7772, 0.0947, 0.7318], ["Ge", 0.2385, 0.8081, 0.489], ["O", 0.2147, 0.5735, 0.3313]]}, "run_times": ["r²SCAN and HSE06 on the channel in our DFT code, 2 runs (3 to 12 atoms): 24 to 45 s each on 16 vCPUs (AMD EPYC, Intel Xeon).", "melt, quench and vibrations of the glass with PET-MAD, 6 runs (111 atoms): 1,515 to 1,641 s each on 4 vCPUs (AMD EPYC).", "r²SCAN relaxation of the glass in our DFT code, 6 runs (111 atoms): 100 to 684 s each on 16 vCPUs (AMD EPYC).", "levels of the glass in our DFT code, once with HSE06 and twice with dielectric-dependent PBE0, 6 runs (111 atoms): 326 to 715 s each on 16 vCPUs (AMD EPYC, Intel Xeon).", "melt and quench of the film with PET-MAD, 16 runs (150 atoms): 1,009 to 2,237 s each on 4 vCPUs (AMD EPYC, Intel Xeon).", "relaxation of the sheet on the film with PET-MAD and D3, 16 runs (186 atoms): 239 to 808 s each on 4 vCPUs (AMD EPYC, Intel Xeon).", "r²SCAN+rVV10 relaxation of the stack in our DFT code, 16 runs (186 atoms): 89 to 171 s each on 16 vCPUs (AMD EPYC, Intel Xeon)."]}